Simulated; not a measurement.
{"formula": "Zr2Ni2In", "space_group": "P4/mbm", "property": "optical response and colour of a metal", "method": {"name": "r²SCAN", "program": "dft", "known_error": "In our tests on 21 metals, its reflectance near 633 nm missed the measured one by 4 percentage points in the median, but by 19 to 28 in copper, TiN and AuAl₂, and in an earlier test by 38 in VN."}, "notes": ["The spectrum is that of independent particles, without local fields or spin–orbit coupling. The free electrons' damping isn't calculated, but taken as 0.1 eV. The transitions between bands are smeared by 0.1 eV, and their lifetimes, which would smooth peaks and dips, are left out.", "A reflectance is a flat surface's at normal incidence, and the colour is that of its mirror reflection in daylight. They and ε are means over polarisations. The film is free-standing and has that mean ε, and the sunlight is AM1.5G. The sphere is far smaller than the wavelength, and a value for a range is a mean over photon energy. The dip is the lowest clear local minimum from 390 to 750 nm, and its place is only rough.", "The lowest plasmon is taken as the first energy at which ε₁ rises through zero with an ε₂ under 2, or under 5 if that zero is sharp. The strongest peak of energy loss can lie far higher. Over 8 eV ε₁ often grazes zero, so the plasmon can be many eV wide, and another zero could have counted. Its energy hasn't been tested against measurement."], "values": {"unscreened_plasma_energy_of_free_electrons_eV": 3.59, "least_unscreened_plasma_energy_over_polarisations_eV": 2.42, "polarisation_of_plasmon_and_onset": "along c", "lowest_plasmon_eV": 15.3, "interband_onset_eV": null, "reflectance_percent": {"450 nm": 52, "550 nm": 54, "633 nm": 52, "650 nm": 52}, "permittivity_at_633_nm": {"ε1": 6.2, "ε2": 23}, "dip_in_reflectance": {"wavelength_nm": 480, "reflectance_percent": 50}, "interband_ε2": {"0.5 eV": 38, "0.75 eV": 39, "1 eV": 31, "1.25 eV": 39, "1.5 eV": 23, "2 eV": 23, "3 eV": 19, "5 eV": 9.8}, "colour_CIELAB": {"L*": 78, "a*": -1, "b*": 1, "C*": 2}, "sunlight_absorbed_by_an_opaque_piece_percent": 43, "daylight_through_a_10_nm_film_percent": 20, "width_of_hyperbolic_range_eV": 0.0, "absorption_of_a_small_sphere_in_water_um2_per_um3": {"400 to 700 nm": 12, "700 to 1350 nm": 4.8}, "mean_interband_ε2_from_800_to_2500_nm": 35}, "structure": {"cell": {"a": 7.178, "c": 3.323}, "sites": [["Zr", "4g", 0.1678, 0.6678, 0], ["Ni", "4h", 0.3752, 0.8752, 0.5], ["In", "2b", 0, 0, 0.5]], "relaxed_in": "r²SCAN", "starting_structure": "a calculated one from the Materials Project"}, "ground_state": {"method": "r²SCAN", "program": "dft", "energy_above_hull_meV_per_atom": 0, "magnetic_order": "none"}, "notes_on_the_results": {"notes": ["The free electrons' plasma energy is 3.59 eV (2.4 across c and 5.2 along c). The plasmon is given for light polarised along c, where the crystal conducts best. That polarisation's ε₁ first rises through zero at 1.08 eV, but with an ε₂ of 31 that is too damped to count as a plasmon. The lowest zero that is sharp, or has little loss, is the plasmon at 15.30 eV.", "Up to 8 eV, the mean ε₂ of the transitions between bands has a local peak of 39 at 1.2 eV. For light polarised along c, the ε₂ of the transitions between bands is already over 1 at 0.3 eV, the lowest energy that is looked at, so no onset is given. A clear window, in which it stays under 1 just above the plasmon, is looked for only where the plasmon lies under 5 eV.", "At 633 nm, depending on the polarisation, it reflects 54% across c and 49% along c, a contrast of 5 points.", "The absorption of a small sphere of it in water has no strong, clear peak between 0.5 and 5 eV, but rises to 53 μm² per μm³ by 5 eV. The sphere's plasmon needs ε₁ near −3.5 and a small ε₂.", "From 1.15 eV to 1.92 eV, ε₁ is negative for one polarisation and positive for another, and that is the widest of several such stretches. But to count as hyperbolic it has to be larger in size than ε₂ in both, and no such range is 0.05 eV wide. Within that stretch it comes nearest at 1.64 eV, where ε is 7.2 + 24i across c and −4.8 + 15i along c."]}, "run_times": {"this_property": ["r²SCAN single point with independent-particle optics (10 atoms, 350 k-points, 91 empty bands): 27 min on 4 vCPUs (AMD EPYC)."]}}